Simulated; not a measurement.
{"formula": "Sr2RhZn", "space_group": "Amm2", "property": "Bader charges", "method": {"name": "r²SCAN, with Bader's analysis of the density", "program": "our DFT code", "known_error": "In our tests on over 100 crystals, our DFT code's and VASP's mean charges of an element differed by 0.01 e in the median, and by about 0.3 e at most, in perchlorates, where our DFT code's match a calculation with all the electrons."}, "notes": ["A Bader charge is not an oxidation state: in a salt it's usually smaller, and in an alloy it also counts how the atoms share the space.", "Our own script averages the atoms' charges, and gives any maximum of the density on a bond between two like atoms of a non-metal or metalloid to those atoms.", "Electrons between the atoms, as in an electride, count as an atom's unless the density has a maximum there."], "values": {"mean_charges_e": {"Sr": 1.25, "Rh": -1.71, "Zn": -0.78}, "mean_basin_volumes_Å3": {"Sr": 22.8, "Rh": 38.0, "Zn": 29.8}}, "structure": {"cell": {"a": 4.369, "b": 4.521, "c": 11.47}, "sites": [["Sr", "2a", 0, 0, 0], ["Sr", "2b", 0.5, 0, 0.279], ["Rh", "2a", 0, 0, 0.6884], ["Zn", "2b", 0.5, 0, 0.5839]], "relaxed_in": "r²SCAN", "starting_structure": "a calculated one from the Alexandria database"}, "ground_state": {"method": "r²SCAN", "program": "our DFT code", "energy_above_hull_meV_per_atom": 53, "magnetic_order": "none"}, "notes_on_the_results": {"notes": ["The remaining notes are on the crystal's structure and ground state.", "The crystal lies 53 meV per atom above another structure of this formula, one from Alexandria in space group R3m."]}, "run_times": {"this_property": ["Our DFT code, r²SCAN single point with Bader charges (4 atoms, 1,944 k-points): 79 s on 4 vCPUs (Intel Xeon)."]}}